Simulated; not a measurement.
{"formula": "Ca3Mo2Si4O14", "space_group": "C2/c", "property": "orbital make-up of the electronic states", "method": {"name": "r²SCAN+U (U = 2.7 eV on Mo), with Löwdin's projections of the states", "program": "our DFT code", "known_error": "In our tests on eleven compounds of Cr to Ni, VASP's U, which acts on other orbitals than our DFT code's, gave the d states 1 to 9 points more of the valence edge, in one made the lowest empty state another band's, and moved the d states' centre up by up to 0.4 eV and the anion's p down by up to 0.6 in the five where those were compared, while another choice of orbitals often changes a share by 10 to 60% of itself."}, "notes": ["Our DFT code projects the states on free atoms' orbitals, made orthogonal by Löwdin's method, and our own script averages over energy, so counts and shares are approximate.", "A shell's centre is the mean energy of the middle 80% of its filled states, over all its element's atoms, and its marks are the means around their 10% and 90% points. Its count includes its share of the bonds, so a formally empty shell has one too.", "What a shell has below the lowest energy that is counted, as in the 2s bands of N, O and F, is left out, so its count can be short.", "Energies are from the valence-band top, and states are counted down to −12 eV. A shell may have gaps between its marks, so its centre is a mean and needn't be a level. Weight in a distant band can pull a mark far out, and the centre too.", "The U lowers the filled states of the shell that it acts on and raises the empty ones, so these figures depend on its size.", "The shares of the highest filled and the lowest empty state are means over any states that are degenerate with them. Those within 0.3 eV can differ, since a flatter band nearby can outweigh that state.", "The empty d shell of Ca is projected on for the shares, and not for the counts.", "The d shell of Ca is wide enough to take in part of the neighbours' states, so its weight in the filled states can be too high.", "The remaining notes are on the crystal's structure and ground state.", "The gap in r²SCAN+U may be too narrow, but a U on Mo or W can also open a gap in a crystal that is really a metal.", "r²SCAN+U can choose the wrong magnetic order, or give one to a crystal that really has none."], "caution": "Some of these results are doubtful; see the notes after them.", "values": {"filled_shells": {"Mo 4d": {"electrons_per_atom": 4.1, "centre_eV": -3.05, "lower_mark_eV": -6.6, "upper_mark_eV": -0.4}, "Si 3p": {"electrons_per_atom": 0.9, "centre_eV": -6.85, "lower_mark_eV": -9.1, "upper_mark_eV": -4.3}, "O 2p": {"electrons_per_atom": 5.2, "centre_eV": -4.89, "lower_mark_eV": -7.9, "upper_mark_eV": -2.7}}, "shares_within_0.3_eV_of_the_valence_band_top_percent": {"Mo 4d": 51, "O 2p": 43, "Ca 3d": 3, "Si 3p": 1, "the rest": 3}, "shares_within_0.3_eV_of_the_conduction_band_bottom_percent": {"Mo 4d": 13, "O 2p": 5, "Ca 3d": 4, "Si 3p": 1, "the rest": 77}, "shares_of_the_highest_filled_state_percent": {"O 2p": 49, "Mo 4d": 44, "Ca 3d": 3, "Si 3p": 1, "the rest": 3}, "shares_of_the_lowest_empty_state_percent": {"Mo 4d": 8, "Ca 3d": 4, "O 2p": 2, "the rest": 86}}, "structure": {"cell": {"a": 17.311, "b": 7.633, "c": 10.168, "beta": 123.39}, "sites": [["Ca", "4e", 0, 0.3079, 0.25], ["Ca", "8f", 0.2046, 0.0345, 0.4659], ["Mo", "4a", 0, 0, 0], ["Mo", "4e", 0, 0.7946, 0.25], ["Si", "8f", 0.1297, 0.352, 0.653], ["Si", "8f", 0.1802, 0.2878, 0.1557], ["O", "8f", 0.0578, 0.424, 0.6921], ["O", "8f", 0.0734, 0.0007, 0.7406], ["O", "8f", 0.0908, 0.2069, 0.5143], ["O", "8f", 0.1004, 0.1743, 0.0078], ["O", "8f", 0.1714, 0.4913, 0.0946], ["O", "8f", 0.19, 0.285, 0.3205], ["O", "8f", 0.2229, 0.2839, 0.8239]], "relaxed_in": "r²SCAN+U (U = 2.7 eV on Mo)", "starting_structure": "a calculated one from the Materials Project"}, "ground_state": {"method": "r²SCAN+U", "program": "our DFT code", "energy_above_hull_meV_per_atom": 71, "magnetic_order": "ferrimagnetic"}, "notes_on_the_results": {"notes": ["The rest of the states lies in shells that aren't named, such as most elements' outer s, or in no orbital, as between the atoms. At the conduction-band bottom it is so large that the named shells are a poor description. Most metals' empty p shells aren't projected on, so their neighbours' counts and shares take in part of that weight.", "The remaining notes are on the crystal's structure and ground state.", "Its opposed Mo moments are equal, as in an antiferromagnet, and it counts as ferrimagnetic only because no symmetry relates their sites.", "A U works against bonds between atoms of Mo or W, and favours moments in their place. In this crystal, atoms of Mo or W have moments, and their polyhedra share edges or faces. Not all such neighbours really bond. But if these do, their moments, their couplings and the gap may be false, and a form with shorter bonds may be more stable. An oxide may also seem much more stable than it is: of 36 with such moments, the U lowered the energy above the hull in 28, and by over 100 meV per atom in 11."]}, "run_times": {"this_property": ["Our DFT code, r²SCAN+U single point with density of states, 2 runs (46 atoms, 36 k-points, 441-point k-mesh for the density of states, spin-polarised): 11 to 13 min each on 16 vCPUs (Intel Xeon).", "Of these, the runs added for the analysis of the shells (methods run: r²SCAN+U) used 2.9 vCPU-hours.", "Of these, the runs added for the analysis of the band edges (methods run: r²SCAN+U) used 3.4 vCPU-hours.", "A calculation may also rest on runs that weren't added for it."]}}